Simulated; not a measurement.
{"formula": "Y2Zn3", "space_group": "Cmcm", "property": "magnetic ground state among collinear orders", "method": {"name": "r²SCAN", "program": "dft", "known_error": "On metals with no moment on V to Ni or in an f shell in our tests, it told rightly whether a magnet has a net moment or is an antiferromagnet in 4 of 7, gave moments to 7 of 18 that have no magnetic order, and made weak magnets' moments several times too large. Its competing phases and elements may have used any of our builds. Put on one zero, their energies agreed within 0.13 meV per atom in nine of ten, but about one magnetic run in fifty ended in another state."}, "notes": ["The moments are spins alone, and a site's is that within a sphere whose radius is about 0.4 of its atom's shortest bond.", "A label such as Y2 counts that element's sites, in the structure's order.", "The polarisation is averaged over about 0.1 eV."], "caution": "Some of these results are doubtful; see the notes after them.", "structure": {"cell": {"a": 3.664, "b": 26.665, "c": 4.386}, "sites": [["Y", "4c", 0, 0.0717, 0.25], ["Y", "4c", 0, 0.7926, 0.25], ["Zn", "4c", 0, 0.3825, 0.25], ["Zn", "4c", 0, 0.4767, 0.25], ["Zn", "4c", 0, 0.6694, 0.25]], "relaxed_in": "r²SCAN", "starting_structure": "a calculated one from the Alexandria database"}, "values": {"magnetic_order": "ferromagnetic", "kind_of_order_is_decided_in_this_method": false, "net_moment_μB_per_formula_unit": 0.42, "magnetisation_T": 0.046, "site_moments_μB": {"Y2": 0.16}, "spin_polarisation_at_fermi_level_percent": 21, "list_of_orders": [{"order": "parallel spins", "energy_meV_per_magnetic_atom": 0}, {"order": "spins opposed in all of the Y2–Y2 pairs at 11.28 Å", "energy_meV_per_magnetic_atom": 4.7}, {"order": "no moments", "energy_meV_per_magnetic_atom": 21}]}, "ground_state": {"method": "r²SCAN", "program": "dft", "energy_above_hull_meV_per_atom": 25}, "notes_on_the_results": {"notes": ["By their coarse meshes of k-points, the list's energies can be several meV off.", "The magnetic order is undecided, since the lowest states are too close to rank with confidence. One of them has opposed spins and no net moment, and the values are for another. DFT often gives a metal weak moments that the real one lacks, so this one's may not be real.", "This is the lowest state found from ten collinear starts. The list's distances and energies, per magnetic atom, are from rougher runs with fewer k-points, on the structure relaxed from parallel spins. With the two compared states relaxed and with the full k-points, the best other state lies 2.6 meV per magnetic atom higher. The atoms that count as magnetic here are half of the Y."]}}